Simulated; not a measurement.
{"formula": "FeRu4Ir3", "space_group": "Pmn2_1", "property": "Mössbauer parameters", "of": {"nucleus": "193Ir"}, "method": {"name": "r²SCAN", "program": "dft", "known_error": "These runs use the DFT code's usual PAW data, as the ground state did."}, "notes": ["The hyperfine field rests on the calculated magnetic order, leaves out its orbital and dipolar parts, which can be as large, and isn't given as a value. It has hardly been tested at this nucleus, and may be several times off.", "Spin–orbit coupling is left out, which can move the gradients at and beside Ir. In our tests it moved some heavy elements' by next to nothing, and Bi's in Bi₂Se₃ by over half.", "The gradients are those of the magnetic state, whose order, uneven filling of the orbitals or slight distortion can give a site a gradient or an asymmetry that the structure's symmetry forbids.", "The remaining notes are on the crystal's structure and ground state.", "r²SCAN puts the magnetic metals Cr, Fe and Co too low in energy beside many of their compounds, so one that has been made can seem unstable, most of all where that element is among its competing phases.", "r²SCAN can give a metal moments that are too large, or that the real one lacks, and can choose the wrong order."], "caution": "Some of these results are doubtful; see the notes after them.", "values": {"sites": {"Ir1": {"isomer_shift_mm_per_s": 0.91, "quadrupole_splitting_mm_per_s": 0.93, "Vzz_1e21_V_per_m2": 5.62, "asymmetry": 0.68, "Vzz_axis": "at 55° to its shortest bond (to Ru)", "contact_hyperfine_field_T": null}, "Ir2": {"isomer_shift_mm_per_s": 0.81, "quadrupole_splitting_mm_per_s": -0.41, "Vzz_1e21_V_per_m2": -2.59, "asymmetry": 0.48, "Vzz_axis": "at 24° to its shortest bond (to Ru)", "contact_hyperfine_field_T": null}}, "mean_isomer_shift_mm_per_s": 0.84}, "structure": {"cell": {"a": 8.593, "b": 5.413, "c": 4.683}, "sites": [["Fe", "2a", 0, 0.1261, 0], ["Ru", "2a", 0, 0.3727, 0.5], ["Ru", "2a", 0, 0.8733, 0.4967], ["Ru", "4b", 0.251, 0.3755, 0.8332], ["Ir", "2a", 0, 0.6222, 0.0025], ["Ir", "4b", 0.2504, 0.1231, 0.3331]], "relaxed_in": "r²SCAN", "starting_structure": "a calculated one from the Alexandria database"}, "ground_state": {"method": "r²SCAN", "program": "dft", "energy_above_hull_meV_per_atom": 39, "magnetic_order": "antiferromagnetic"}, "notes_on_the_results": {"notes": ["The parameters are for atoms at rest. Velocities are for the γ ray of 73 keV. The splitting has the sign of eQVzz, for the ground level's tabulated quadrupole moment Q of +751 mb (Stone, IAEA, INDC(NDS)-0833, 2021). A site's number counts its element's sites in the structure's order.", "At Ir1 the calculation gives a contact hyperfine field of size 3.8 T.", "At Ir2, a coarser mesh of k-points changes the quadrupole splitting by 0.04 mm/s.", "At Ir2 the calculation gives a contact hyperfine field of size 2.3 T.", "By Löwdin's projections in the DFT code, Ir1's d orbitals hold 7.83 electrons, and dxy + dx²−y² − (dxz + dyz)/2 − dz² is +0.07, with z along the axis of Vzz; Ir2's d orbitals hold 7.86 electrons, and dxy + dx²−y² − (dxz + dyz)/2 − dz² is +0.05, with z along the axis of Vzz. These counts move charge from anions to cations, so they compare only between sites with like neighbours, and to about 0.03 electron. A positive imbalance makes Vzz more positive, but uneven p orbitals, which aren't counted, often outweigh it.", "The isomer shift is against Ir metal, from the density at the nucleus by a straight line that is fitted to the measured shifts of 7 sites. So few sites make the known error itself unsure, and five of them are complex ions, which we calculated in salts of our own choice."]}, "run_times": {"this_property": ["r²SCAN single point with electric field gradients (32 atoms, 240 k-points, spin-polarised): 6.9 min on 16 vCPUs (Intel Xeon).", "r²SCAN single point with electric field gradients on a coarser k-mesh as a check (32 atoms, 120 k-points, spin-polarised): 3.2 min on 16 vCPUs (Intel Xeon).", "r²SCAN single point (32 atoms, 216 k-points, spin-polarised): 4.5 min on 16 vCPUs (Intel Xeon).", "Together these used 3.9 vCPU-hours."]}}